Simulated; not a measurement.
{"formula": "Sc2Mg2CuAu2Zn", "space_group": "P-4m2", "property": "relaxed structure and formation energy", "method": {"name": "r²SCAN", "program": "our DFT code", "known_error": "On alloys and other crystals with few anions or none in our tests, it missed measured formation enthalpies by 0.05 eV per atom and volumes by 1.5% on average. Its competing phases and elements may have used any of our builds. Put on one zero, their energies agreed within 0.13 meV per atom in nine of ten, but about one magnetic run in fifty ended in another state."}, "notes": ["A learned potential took the relaxation's first steps, and DFT finished it. No distortion of lower symmetry was looked for, except any that an order of spins or orbitals brings, so the crystal may be unstable against one.", "The values with spin–orbit coupling rest on a further run, with no atom moved. All the others leave it out. In our tests on six compounds, our DFT code and VASP differed by 0.01 eV per atom on average in the coupling's effect on the formation energy.", "The hull is built from a list of measured and predicted phases of these elements, in the same method. Most of those were relaxed by a learned potential and then loosely by DFT, which in a few left the potential's cell as it was.", "In our tests the cohesive energies of 22 transition metals missed by 0.4 eV per atom on average, and a compound carries its elements' errors in proportion.", "The states at the Fermi level are averaged over about 0.1 eV.", "A label such as Au1 counts that element's sites, in the structure's order.", "The formation energy is relative to hcp Sc (ferromagnetic in r²SCAN, unlike the real metal; the moments lower that metal by about 40 meV per Sc atom), hcp Mg, fcc Cu, fcc Au and hcp Zn.", "Our list of phases has no other structure of this formula, so none was compared."], "structure": {"cell": {"a": 4.621, "c": 6.576}, "sites": [["Sc", "2g", 0, 0.5, 0.245], ["Mg", "2g", 0, 0.5, 0.7536], ["Cu", "1a", 0, 0, 0], ["Au", "1b", 0.5, 0.5, 0], ["Au", "1d", 0, 0, 0.5], ["Zn", "1c", 0.5, 0.5, 0.5]], "relaxed_in": "r²SCAN", "before_relaxation": {"source": "a calculated one from the Open Quantum Materials Database", "space_group": "P-4m2", "cell": {"a": 4.663, "c": 6.593}, "sites": [["Sc", "2g", 0, 0.5, 0.2447], ["Mg", "2g", 0, 0.5, 0.754], ["Cu", "1a", 0, 0, 0], ["Au", "1b", 0.5, 0.5, 0], ["Au", "1d", 0, 0, 0.5], ["Zn", "1c", 0.5, 0.5, 0.5]]}}, "values": {"formation_energy_eV_per_atom": -0.534, "energy_above_hull_meV_per_atom": 17, "cohesive_energy_eV_per_atom": 3.5, "band_gap_eV": 0.0, "states_at_fermi_level_per_eV_per_atom": 0.52, "unenhanced_sommerfeld_coefficient_mJ_per_K2_per_mol_of_atoms": 1.24, "density_g_per_cm3": 7.82, "volume_Å3_per_atom": 17.55, "magnetic_order": "none", "formation_energy_with_spin_orbit_eV_per_atom": -0.552, "band_gap_with_spin_orbit_eV": 0.0, "states_at_fermi_level_with_spin_orbit_per_eV_per_atom": 0.51, "dimensions_of_bonding": 3, "is_polar": false, "nearest_neighbours_Å": {"Mg–Au": 2.82, "Mg–Cu": 2.82, "Sc–Au": 2.82, "Sc–Cu": 2.82, "Mg–Zn": 2.85}, "neighbours": {"Sc": "2 Cu at 2.82 Å, 4 Au (2 at 2.82 and 2 at 2.85 Å), 2 Zn at 2.85 Å and 6 Mg (1 at 3.23, 4 at 3.27 and 1 at 3.34 Å)", "Mg": "2 Cu at 2.82 Å, 4 Au (2 at 2.82 and 2 at 2.85 Å), 2 Zn at 2.85 Å and 6 Sc (1 at 3.23, 4 at 3.27 and 1 at 3.34 Å)", "Cu": "4 Sc at 2.82 Å, 4 Mg at 2.82 Å and 6 Au (4 at 3.27 and 2 at 3.29 Å)", "Au1": "4 Sc at 2.82 Å, 4 Mg at 2.82 Å, 4 Cu at 3.27 Å and 2 Zn at 3.29 Å", "Au2": "4 Mg at 2.85 Å, 4 Sc at 2.85 Å, 4 Zn at 3.27 Å and 2 Cu at 3.29 Å", "Zn": "4 Mg at 2.85 Å, 4 Sc at 2.85 Å and 6 Au (4 at 3.27 and 2 at 3.29 Å)"}, "lowest_mixture_of_other_formulas": [{"formula": "ScMgAu", "space_group": "Pnma", "share_of_atoms": 0.485, "formation_energy_eV_per_atom": -0.667, "structure_is_from": "OQMD"}, {"formula": "MgCuZn", "space_group": "Imma", "share_of_atoms": 0.176, "formation_energy_eV_per_atom": -0.208, "structure_is_from": "the Materials Project"}, {"formula": "Sc3CuAu2Zn3", "space_group": "P-62m", "share_of_atoms": 0.132, "formation_energy_eV_per_atom": -0.576, "structure_is_from": "OQMD"}, {"formula": "ScMgAu2", "space_group": "Fm-3m", "share_of_atoms": 0.118, "formation_energy_eV_per_atom": -0.781, "structure_is_from": "the Materials Project"}, {"formula": "Sc2Cu7Zn3", "space_group": "Cm", "share_of_atoms": 0.088, "formation_energy_eV_per_atom": -0.251, "structure_is_from": "our own calculations"}], "energy_above_that_mixture_meV_per_atom": 17}, "notes_on_the_results": {"notes": ["No lower state came from starting with parallel or opposed spins."]}, "run_times": {"relaxation_and_ground_state": ["The learned potential PET-MAD, first guess at the structure, which DFT may not use (8 atoms): 12 s on 4 vCPUs (AMD EPYC).", "Our DFT code, r²SCAN single point, 10 runs: from 10 s (8 atoms, 216 k-points, light settings) to 38 s (16 atoms, 128 k-points, spin-polarised, light settings) on 4 vCPUs (AMD EPYC), summing to 3.3 min.", "Our DFT code, r²SCAN single point, 2 runs (16 atoms, spin-polarised, light settings): 15 s (108 k-points) and 17 s (128 k-points) on 16 vCPUs (AMD EPYC).", "Our DFT code, r²SCAN relaxation (8 atoms, 256 k-points, 4 steps): 22 s on 4 vCPUs (AMD EPYC).", "Our DFT code, r²SCAN single point with band energies (8 atoms, 288 k-points, bands at 157 k-points): 28 s on 4 vCPUs (AMD EPYC).", "Our DFT code, r²SCAN single point with density of states (8 atoms, 245 k-points, 1,960-point k-mesh for the density of states): 17 s on 4 vCPUs (AMD EPYC).", "Our DFT code, r²SCAN+SOC single point with density of states (8 atoms, 245 k-points, 1,960-point k-mesh for the density of states): 31 s on 16 vCPUs (AMD EPYC).", "Together these used 35 vCPU-minutes."]}}